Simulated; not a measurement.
{"formula": "CsYHgSe3", "space_group": "Cmcm", "property": "the gap and the moments in HISS, a hybrid with two range separations", "method": {"name": "a middle-range hybrid, starting from the crystal as relaxed in r²SCAN+rVV10", "program": "dft", "run_in": "HISS", "in_general": "HISS has exact exchange only at middle range (Lucero et al., 2012). Spin–orbit coupling and zero-point motion are left out. Allowing for those, in our tests it usually beat HSE06 in main-group semiconductors above 1.5 eV (tetrahedral ones mostly within 0.3), copper and silver halides, and wide-gap ionic crystals, though there it stays too narrow. Narrower gaps were too wide, and transition-metal oxides' by up to 3 eV. The DFT code gives the levels and the moments, and our own scripts find the band edges among them.", "caveats": ["The authors of HISS fitted its three parameters partly to the band gaps of a small set of solids, and this crystal may have been among them."]}, "notes": ["The DFT code calculated the crystal as relaxed in r²SCAN+rVV10, with no atom moved, in HISS, which has exact exchange only at middle range, on PBE: at most 36%, where two electrons are 0.8 Å apart, and none where they meet or are far apart."], "values": {"band_gap_by_HISS_in_eV": 2.72, "excess_of_the_least_direct_gap_over_the_band_gap_by_HISS_in_eV": 0}, "structure": {"cell": {"a": 4.237, "b": 15.836, "c": 11.044}, "sites": [["Cs", "4c", 0, 0.2563, 0.25], ["Y", "4a", 0, 0, 0], ["Hg", "4c", 0, 0.549, 0.25], ["Se", "4c", 0, 0.9401, 0.25], ["Se", "8f", 0, 0.3777, 0.5401]], "relaxed_in": "r²SCAN+rVV10", "starting_structure": "a measured one from the Crystallography Open Database"}, "notes_on_the_results": {"notes": ["Band gap (HISS): 2.72 eV, direct, at Γ. r²SCAN+rVV10's own gap is 1.84 eV, and direct."]}, "run_times": {"this_calculation": ["HISS single point with band energies (12 atoms, 24 k-points, bands at 2 k-points): 73 s on 16 vCPUs (AMD EPYC)."]}}